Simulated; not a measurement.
{"formula": "Gd3Co3Ga", "space_group": "Cmcm", "property": "orbital make-up of the electronic states", "method": {"name": "r²SCAN, with Löwdin's projections of the states", "program": "our DFT code", "known_error": "In our tests on 61 crystals, our DFT code and VASP agreed within 0.05 eV on a centre and 1 point on a share nine times in ten, but another choice of orbitals often changes a share by 10 to 60% of itself, and typically moves a centre by 0.1 eV, or by 0.3 for an early metal's d and 0.7 for a metal's p."}, "notes": ["Our DFT code projects the states on free atoms' orbitals, made orthogonal by Löwdin's method, and our own script averages over energy, so counts and shares are approximate.", "A shell's centre is the mean energy of the middle 80% of its filled states, over all its element's atoms, and its marks are the means around their 10% and 90% points. Its count includes its share of the bonds, so a formally empty shell has one too.", "r²SCAN puts Gd's filled 4f states about 3 eV too high, and its empty ones too low.", "Energies are from the Fermi level, and states are counted down to −12 eV, or −17 for Gd 5d, Ga 4s and Ga 4p. A shell may have gaps between its marks, so its centre is a mean and needn't be a level. Weight in a distant band can pull a mark far out, and the centre too.", "Densities of states are of both spins, and are converged to about 5%, except beside narrow peaks and in dips. Those at the Fermi level are averaged over about 0.1 eV, so beside a steep edge they take in its tail.", "The rest of the states lies in shells that aren't named, such as most elements' outer s, or in no orbital, as between the atoms. Most metals' empty p shells aren't projected on, so their neighbours' counts and shares take in part of that weight.", "The d shell of Gd is wide enough to take in part of the neighbours' states, so its weight in the filled states and at the Fermi level can be too high.", "These states are calculated without spin–orbit coupling, which would split Gd 4f.", "The remaining notes are on the crystal's structure and ground state.", "r²SCAN puts the magnetic metals Cr, Fe and Co too low in energy beside many of their compounds, so one that has been made can seem unstable, most of all where that element is among its competing phases.", "r²SCAN can give a metal moments that are too large, or that the real one lacks, and can choose the wrong order."], "structure": {"cell": {"a": 4.287, "b": 10.23, "c": 12.595}, "sites": [["Gd", "4c", 0, -0.0143, 0.25], ["Gd", "8f", 0, 0.2737, 0.1058], ["Co", "4c", 0, 0.6683, 0.25], ["Co", "8f", 0, 0.434, 0.5857], ["Ga", "4a", 0, 0, 0]], "relaxed_in": "r²SCAN", "starting_structure": "a calculated one from the Open Quantum Materials Database"}, "values": {"filled_shells": {"Gd 5d": {"electrons_per_atom": 2.2, "centre_eV": -2.04, "lower_mark_eV": -4.5, "upper_mark_eV": -0.4}, "Gd 4f": {"electrons_per_atom": 7.0, "centre_eV": -5.29, "lower_mark_eV": -5.4, "upper_mark_eV": -5.2}, "Co 3d": {"electrons_per_atom": 7.8, "centre_eV": -2.23, "lower_mark_eV": -3.6, "upper_mark_eV": -0.8}, "Ga 4s": {"electrons_per_atom": 1.2, "centre_eV": -6.87, "lower_mark_eV": -7.9, "upper_mark_eV": -3.1}, "Ga 4p": {"electrons_per_atom": 2.5, "centre_eV": -2.48, "lower_mark_eV": -4.7, "upper_mark_eV": -0.5}}, "states_at_the_fermi_level_per_eV_per_atom": 0.67, "mean_states_per_eV_per_atom_in_ranges_from_the_fermi_level": {"−1.5 to 0 eV": 0.99, "−0.3 to 0 eV": 0.67, "0 to 0.3 eV": 0.78, "0 to 1.5 eV": 1.09}, "shares_at_the_fermi_level_percent": {"Gd 5d": 44, "Co 3d": 31, "Ga 4p": 10, "Gd 4f": 2, "Ga 4s": 1, "the rest": 13}, "states_at_the_fermi_level_per_eV_per_atom_of_its_element": {"Gd 5d": 0.69, "Gd 4f": 0.035, "Co 3d": 0.48, "Ga 4s": 0.026, "Ga 4p": 0.48}}, "ground_state": {"method": "r²SCAN", "program": "our DFT code", "energy_above_hull_meV_per_atom": 52, "magnetic_order": "ferrimagnetic"}, "notes_on_the_results": {"notes": ["Within 1.5 eV of the Fermi level the density of states, per eV and atom and averaged over about 0.1 eV, is highest (1.60) at the upper end of that range. Within 1.5 eV of the Fermi level it is lowest (0.66) at −0.05 eV."]}, "run_times": {"this_property": ["Our DFT code, r²SCAN single point with density of states (14 atoms, 243 k-points, 1,734-point k-mesh for the density of states, spin-polarised): 3.0 min on 16 vCPUs (AMD EPYC)."]}}